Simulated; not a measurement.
{"formula": "Mg3Ni20P6", "space_group": "Fm-3m", "property": "electron–phonon coupling and superconductivity", "method": {"name": "An attempt at harmonic phonons and their coupling to the electrons by linear response in r²SCAN, without spin–orbit coupling, and then at the isotropic Eliashberg equations, with an assumed μ* of 0.13, the conventional value (arXiv:cond-mat/9604124), which we take at the phonons' root mean square energy", "program": "dft"}, "notes": ["The DFT code relaxed the crystal again in r²SCAN, where its volume is the same. Linear response gave its harmonic phonons and their coupling to the electrons, on a mesh that stands for a supercell 16 Å wide. The electrons' smearing of 0.4 eV, with which the phonons were calculated, can hide a weak charge-density wave. For the sums over the Fermi surface, the phonons and their coupling were interpolated onto a much denser mesh."], "caution": "Some of these results are doubtful; see the notes after them.", "structure": {"cell": {"a": 10.997}, "sites": [["Mg", "4a", 0, 0, 0], ["Mg", "8c", 0.25, 0.25, 0.25], ["Ni", "32f", 0.3843, 0.3843, 0.3843], ["Ni", "48h", 0, 0.175, 0.175], ["P", "24e", 0.2639, 0, 0]], "relaxed_in": "r²SCAN", "starting_structure": "a calculated one from the Materials Project"}, "values": {"electron_phonon_coupling_lambda": null, "superconducting_temperature_K": null}, "ground_state": {"method": "r²SCAN", "program": "dft", "energy_above_hull_meV_per_atom": 0, "magnetic_order": "none"}, "notes_on_the_results": {"notes": ["No value is given. It is a semimetal or a poor metal, with a plasma energy of 1.1 eV in r²SCAN, whose few carriers depend too much on the functional and the mesh.", "The run's numbers follow all the same. They may be far off.", "Coupling: λ = 0.06, with 0.11 states per eV per atom at r²SCAN's Fermi level. The density of states is averaged over much less than 0.1 eV, and a mean over that range differs from it. The phonons that couple have a logarithmic mean of 17.0 meV and a root mean square of 22.7 meV, so λ⟨ω²⟩ = 31 meV². That product goes inversely as the mass of the atoms that move, so it weighs light atoms most, and compares the strength of scattering only between crystals of like masses. The highest phonon is 57.0 meV.", "Phonons under 14.0 meV give half of λ. By wavevector, the 21% of the zone that couples most strongly gives half. The three lowest of the 87 branches give 7%. By the atoms that move, Mg gives 0.00, Ni gives 0.05 and P gives 0.01.", "Transition: the isotropic Eliashberg equations give none down to 0.1 K with an assumed repulsion of μ* = 0.13, or even 0.10.", "The coupling makes the electrons 1 + λ = 1.06 times as heavy, and with that their heat capacity over the temperature is γ = 8.21 mJ/(mol K²) per formula unit. The bands alone give a plasma energy of E = 1.1 eV and a Fermi speed of v = 0.21 × 10⁶ m/s, in the mean over directions. With no isotropic transition, no gap, penetration depth or coherence length is given.", "With an eighth of the points on the mesh for the Fermi surface, λ comes out 4% higher. The full mesh's density of states is within 3% of the converged one. The phonons' own mesh wasn't refined.", "The remaining notes are on the crystal's structure and ground state.", "The ground state's bands, in r²SCAN, touch or overlap only slightly, and that functional can close a real gap."], "on_the_method": {"known_error": "In our tests on 39 superconductors it gave 0.3 to 5.5 times the measured transition temperature, and typically 1.3 times, on 20 its λ was typically 1.5 times the value inferred from experiment, and a few metals that hardly superconduct, or don't, got transitions of up to 12 K. Those runs had passed the checks that this one failed."}}, "run_times": {"this_property": ["r²SCAN single point (29 atoms, 3×3×3 k-mesh): 9 s on 4 vCPUs (AMD EPYC).", "r²SCAN single point (29 atoms, 7×7×7 k-mesh): 13 s on 16 vCPUs (AMD EPYC).", "r²SCAN relaxation, 2 runs (29 atoms): 7 s (4×4×4 k-mesh, 2 steps) and 11 s (5×5×5 k-mesh, 3 steps) on 16 vCPUs (AMD EPYC).", "r²SCAN DFPT electron–phonon coupling with its ground state, Boltzmann resistivity and Eliashberg equations (29 atoms, 4×4×4 k-mesh, 2×2×2 q-mesh, 12×12×12 fine k- and q-mesh): 27 min on 60 vCPUs (Intel Xeon).", "Together these used 27 vCPU-hours."]}}